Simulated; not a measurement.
{"formula": "La2Mo2C3", "space_group": "P2_1/c", "property": "relaxed structure and formation energy", "method": {"name": "r²SCAN", "program": "dft", "known_error": "On alloys and other crystals with few anions or none in our tests, it missed measured formation enthalpies by 0.05 eV per atom and volumes by 1.5% on average. Its competing phases and elements may have used any of our builds. Put on one zero, their energies agreed within 0.13 meV per atom in nine of ten, but about one magnetic run in fifty ended in another state."}, "notes": ["A learned potential took the relaxation's first steps, and DFT finished it. No distortion of lower symmetry was looked for, except any that an order of spins or orbitals brings, so the crystal may be unstable against one.", "The hull is built from a list of measured and predicted phases of these elements, in the same method. Most of those were relaxed by a learned potential and then loosely by DFT, which in a few left the potential's cell as it was.", "In our tests the cohesive energies of 22 transition metals missed by 0.4 eV per atom on average, and a compound carries its elements' errors in proportion.", "The states at the Fermi level are averaged over about 0.1 eV.", "A label such as La1 counts that element's sites, in the structure's order.", "The formation energy is relative to double hcp La, bcc Mo and graphite."], "caution": "Some of these results are doubtful; see the notes after them.", "values": {"formation_energy_eV_per_atom": -0.287, "energy_above_hull_meV_per_atom": 0, "cohesive_energy_eV_per_atom": 6.28, "band_gap_eV": 0.0, "states_at_fermi_level_per_eV_per_atom": 0.41, "unenhanced_sommerfeld_coefficient_mJ_per_K2_per_mol_of_atoms": 0.97, "density_g_per_cm3": 7.32, "volume_Å3_per_atom": 16.39, "magnetic_order": "none", "dimensions_of_bonding": 3, "is_polar": false, "nearest_neighbours_Å": {"Mo–C": 1.96, "La–C": 2.65}, "neighbours": {"La1": "8 C at 2.74 to 3.76 Å, 5 La at 3.27 to 3.99 Å and 8 Mo at 3.28 to 3.79 Å [2 more C at 4.47 to 4.58 Å]", "La2": "5 C at 2.65 to 3.00 Å, 7 Mo at 3.23 to 3.88 Å and 5 La at 3.27 to 3.99 Å", "Mo1": "4 C (1 at 2.06, 2 at 2.09 and 1 at 2.10 Å), 2 Mo at 2.90 and 3.13 Å and 6 La at 3.23 to 3.55 Å", "Mo2": "4 C at 1.96 to 2.12 Å, 3 Mo (1 at 2.86, 1 at 2.90 and 1 at 3.13 Å) and 6 La at 3.28 to 3.53 Å", "C1": "2 Mo at 1.96 and 2.10 Å (174° apart) and 4 La at 2.67 to 2.79 Å", "C2": "3 Mo (1 at 2.09, 1 at 2.10 and 1 at 2.11 Å) and 5 La (1 at 2.68 and 4 at 3.00 to 3.44 Å)", "C3": "3 Mo (1 at 2.06, 1 at 2.09 and 1 at 2.12 Å) and 3 La (1 at 2.65, 1 at 2.74 and 1 at 2.81 Å)"}, "lowest_mixture_of_other_formulas": [{"formula": "La2MoC2", "space_group": "P4_2/mnm", "share_of_atoms": 0.563, "formation_energy_eV_per_atom": -0.269, "structure_is_by_analogy": true}, {"formula": "LaMo4C4", "space_group": "I4/m", "share_of_atoms": 0.39, "formation_energy_eV_per_atom": -0.242, "structure_is_from": "our own calculations"}, {"formula": "La4C7", "space_group": "P2_1/c", "share_of_atoms": 0.048, "formation_energy_eV_per_atom": -0.325, "structure_is_by_analogy": true}], "energy_above_that_mixture_meV_per_atom": -26}, "structure": {"cell": {"a": 5.977, "b": 6.774, "c": 12.31, "beta": 112.96}, "sites": [["La", "4e", 0.1623, 0.208, 0.0928], ["La", "4e", 0.2313, 0.0017, 0.3654], ["Mo", "4e", 0.3183, 0.742, 0.1648], ["Mo", "4e", 0.3301, 0.0117, 0.8799], ["C", "4e", 0.0167, 0.1385, 0.8516], ["C", "4e", 0.3848, 0.6962, 0.5139], ["C", "4e", 0.4655, 0.0208, 0.7442]], "relaxed_in": "r²SCAN", "before_relaxation": {"source": "a guess, made by putting other elements into another crystal's structure, and relaxing or resizing it with learned potentials", "space_group": "P2_1/c", "cell": {"a": 5.971, "b": 6.765, "c": 12.339, "beta": 113.72}, "sites": [["La", "4e", 0.1521, 0.2042, 0.0924], ["La", "4e", 0.2398, 0.0027, 0.3694], ["Mo", "4e", 0.32, 0.7453, 0.1676], ["Mo", "4e", 0.3295, 0.0141, 0.8783], ["C", "4e", 0.0154, 0.146, 0.8503], ["C", "4e", 0.3741, 0.6921, 0.5149], ["C", "4e", 0.4644, 0.0189, 0.7416]]}}, "notes_on_the_results": {"notes": ["Through its 8 C, La1 shares faces with 2 La and 3 Mo, edges with 4 La and 4 Mo, and corners with 13 La and 4 Mo. Through its 5 C, La2 shares a face with 1 La, edges with 4 La and 3 Mo, and corners with 7 La (La–C–La 116 to 163°) and 7 Mo. Through its 4 C, Mo1 shares a face with 1 La, edges with 4 La and 1 Mo, and corners with 5 La and 5 Mo (Mo–C–Mo 97 to 174°). Through its 4 C, Mo2 shares faces with 2 La, edges with 3 La and 2 Mo, and corners with 6 La and 3 Mo (Mo–C–Mo 97 to 174°).", "Learned potentials relaxed some other structures of this formula and put them higher, and DFT didn't calculate them, so one may still be lower. The nearest is in space group C2/m, and is estimated to lie about 20 meV per atom higher.", "The relaxed crystal is itself among the listed phases, one built by analogy with a form of Pr₂Mo₂C₃.", "No lower state came from starting with parallel or opposed spins."]}, "run_times": {"relaxation_and_ground_state": ["The learned potential PET-MAD, first guess at the structure, which DFT may not use (28 atoms): 10 s on 4 vCPUs (Intel Xeon).", "r²SCAN single point, 14 runs: from 15 s (28 atoms, 96 k-points, light settings) to 50 s (28 atoms, 72 k-points, spin-polarised, light settings) on 16 vCPUs, summing to 6.5 min.", "r²SCAN relaxation (28 atoms, 90 k-points, 11 steps): 54 s on 16 vCPUs (AMD EPYC).", "r²SCAN single point with band energies (28 atoms, 108 k-points, bands at 164 k-points): 66 s on 16 vCPUs (AMD EPYC).", "Together these used 2.3 vCPU-hours."]}}